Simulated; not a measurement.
{"formula": "WPd12", "space_group": "Im-3", "property": "electric field gradients and quadrupole couplings", "method": {"name": "r²SCAN", "program": "our DFT code", "known_error": "In our tests on 74 crystals, 83 quadrupole couplings of various elements lay typically 10% from the measured ones, and within 25% four times in five, though small ones can be far off."}, "notes": ["The gradients are for atoms at rest. Vzz is the tensor's principal value of largest size. A coupling is the size of eQVzz/h, for the isotope's tabulated quadrupole moment Q (Stone, IAEA, INDC(NDS)-0833, 2021).", "Spin–orbit coupling is left out, which can move the gradients at and beside W. In our tests it moved some heavy elements' by next to nothing, and Bi's in Bi₂Se₃ by over half.", "The gradient at Pd is what is left of large parts that cancel. In our repeats of gradients over 0.3 × 10²¹ V/m² that passed our other checks, our DFT code's and VASP's sizes differed by over a quarter at 3 of 36 sites of Pd and 12 of 55 of Pt."], "structure": {"cell": {"a": 7.386}, "sites": [["W", "2a", 0, 0, 0], ["Pd", "24g", 0, 0.1835, 0.3071]], "relaxed_in": "r²SCAN", "starting_structure": "a calculated one from the Open Quantum Materials Database"}, "values": {"sites": {"W": {"Vzz_1e21_V_per_m2": 0.0}, "Pd": {"Vzz_1e21_V_per_m2": 7.7, "asymmetry": 0.06, "Vzz_axis": "towards a neighbouring W", "isotope": "105Pd", "quadrupole_coupling_size_MHz": 123, "highest_NQR_line_MHz": 36.8}}}, "ground_state": {"method": "r²SCAN", "program": "our DFT code", "energy_above_hull_meV_per_atom": 69, "magnetic_order": "none"}, "notes_on_the_results": {"notes": ["Among the atoms of Pd, Vzz lies along 6 different directions.", "By Löwdin's projections, Pd's d orbitals hold 9.29 electrons, and dxy + dx²−y² − (dxz + dyz)/2 − dz² is +0.15, with z along the axis of Vzz. These counts move charge from anions to cations, so they compare only between sites with like neighbours, and to about 0.03 electron. A positive imbalance makes Vzz more positive, but uneven p orbitals, which aren't counted, often outweigh it."]}, "run_times": {"this_property": ["Our DFT code, r²SCAN single point with electric field gradients, 2 runs (13 atoms): 28 s (8×8×8 k-mesh) and 35 s (864 k-points) on 4 vCPUs (Intel Xeon).", "Our DFT code, r²SCAN single point (13 atoms, 8×8×8 k-mesh): 30 s on 4 vCPUs (Intel Xeon).", "Together these used 6.2 vCPU-minutes."]}}